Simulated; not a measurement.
{"material": "amorphous SiO₂/largely crystalline HfO₂ with an oxide layer of 75% Na and 25% Sn", "family": "dipole layers between amorphous silica and largely crystalline hafnia", "design": {"dopant": "Sn", "codopant": "Na", "share": 75}, "added_cations_1e14_per_cm2": {"Na": 5.44, "Sn": 1.81}, "method": "Learned potentials made this structure. NEP89 quenched the two films, and PET-MAD relaxed them, and then, with every mass set to 25 u, melted the middle of the stack at 5000 K, held it at 3200 K for 4.5 ps, cooled it to 1400 K in 9 ps and then to 100 K, and relaxed it. r²SCAN at 500 eV (PAW, Γ point, dipole correction) then relaxed it for up to 12 steps, towards 0.12 eV/Å. Atoms tagged 0 stayed where the potentials put them, and those tagged 2 moved as one body. The undoped stacks' and crystalline oxides' values were calculated beforehand in the DFT code, with the same PAW files. A threshold shift is the vacuum step of a blank, which is the same stack with a layer of HfO₂, less this stack's.", "check_against_measurements": "This method missed its check: for six elements, differences between mean shifts were 0.32 V off, where 0.25 was allowed and predicting no change gives 0.44. That supports a large change's direction, and not its size. The other quantities are unchecked. No measured shift was compared for Na. No measured shift was compared for Sn.", "limits": "There is no silicon channel, gate metal or fixed charge, and the layer was put at the interface by hand. The potentials have no explicit long-range electrostatics. PET-MAD's energies favour large dipoles more than r²SCAN's do, so it probably exaggerates differences between layers. The slab's free faces can set its gap. The melt's height is fixed by an assumed volume for each oxide, which the added thickness mostly repeats.", "note": "This is one small glass. Its step scatters from glass to glass by 0.6 to 1.2 V, depending on the layer, so only the mean of many is a prediction. A state's shares are as the DFT code divides it among the atoms, and another division would give other shares.", "zero_of_the_shifts": "The blank only adds HfO₂ to HfO₂, which should shift nothing, yet its vacuum step lies 0.26 ± 0.05 V from that of the stack with no layer, for an unknown cause. So the zero of these shifts is unsure by about that much, and those from the blank were mostly more negative than the measured ones.", "threshold_shift_of_all_cells_V": {"mean": -1.238, "standard_error": 0.077, "cells": 121, "mean_from_the_stack_with_no_layer": -0.966}, "r2SCAN": {"vacuum_step_hafnia_less_silica_eV": -0.961, "slab_gap_eV": 3.831, "highest_filled_state_shares": {"O": 0.95, "Si": 0.0, "Hf": 0.04, "Na": 0.0, "Sn": 0.01}, "lowest_empty_state_shares": {"O": 0.56, "Si": 0.03, "Hf": 0.07, "Na": 0.03, "Sn": 0.3}, "threshold_shift_V": -0.934, "largest_force_left_eV_per_angstrom": 0.069, "dopants": {"Na": {"effective_coordination_number": 4.26, "oxygen_bond_angstrom": 2.392, "share_of_its_oxygens_on_Si": 0.77, "share_of_its_oxygens_on_Hf": 0.27}, "Sn": {"effective_coordination_number": 4.95, "oxygen_bond_angstrom": 2.009, "share_of_its_oxygens_on_Si": 0.44, "share_of_its_oxygens_on_Hf": 0.56}}, "Si_O_Si_bridges": 44, "oxygens_on_one_Si": 9, "O_O_bonds": 0}, "structure_from_the_learned_potentials": {"cell_angstrom": [10.5, 10.5, 28.0], "elements": "O O O O Si Si O Si Si Si Si O O Si O O O O Si O O O Si O O O Si Si O Si Si Si Si O O O O Si O O O Si O Si O O O O Si O O O O O O Si Si O Si O O O O O Si O O O O Si O O Hf O O O O O O O O O O O O O O Hf O Hf O Hf O O Hf O O O O O Hf Hf O Hf O O O O O Hf O Hf Hf Hf O Hf O Hf O Hf O O O O O O Hf Hf Hf O Hf O O O Hf Hf Hf O O O O Hf Hf O O O Na O Sn Na Sn Na O O Na Na O Na O", "tags": "111001101011111101001001001001000101011101111011100000110100111010100101112111121122211222112212121121212222222112221212121211122212112121121112111111111111111", "positions_angstrom": [[1.956, 4.515, 10.966], [0.185, 6.901, 13.25], [0.51, 7.619, 17.018], [1.158, 9.436, 7.217], [10.282, 9.322, 8.023], [7.265, 5.616, 12.109], [0.601, 10.096, 11.963], [3.871, 9.848, 6.531], [1.481, 3.358, 11.971], [7.702, 5.45, 6.482], [4.083, 0.139, 9.476], [4.016, 6.921, 10.669], [0.586, 6.604, 10.475], [10.047, 6.959, 11.805], [5.999, 9.687, 12.873], [9.782, 1.197, 10.658], [6.388, 6.367, 6.283], [1.877, 1.964, 11.3], [8.786, 3.986, 8.875], [4.925, 8.612, 6.361], [10.299, 4.502, 9.149], [4.45, 1.598, 8.852], [5.206, 7.167, 7.044], [8.481, 2.138, 12.774], [5.641, 7.363, 8.609], [8.546, 9.056, 5.443], [5.472, 9.458, 14.408], [4.771, 2.083, 7.339], [7.656, 3.997, 5.748], [1.106, 5.195, 9.772], [1.164, 9.407, 5.605], [3.706, 4.853, 7.939], [9.131, 0.048, 5.846], [4.836, 4.882, 9.092], [3.899, 6.18, 7.004], [8.305, 3.375, 10.308], [9.299, 10.493, 7.475], [9.221, 2.502, 11.381], [6.064, 1.699, 12.31], [6.76, 6.796, 13.086], [9.624, 7.906, 7.562], [9.67, 10.024, 11.011], [4.61, 8.073, 14.421], [7.03, 2.64, 13.283], [5.434, 10.313, 10.366], [0.422, 7.996, 5.197], [2.878, 10.32, 10.538], [6.512, 5.932, 10.692], [5.188, 6.313, 9.819], [3.931, 3.467, 7.107], [6.352, 2.299, 7.207], [4.395, 0.877, 6.296], [0.125, 0.099, 5.139], [2.744, 9.601, 5.346], [7.891, 10.31, 11.202], [1.971, 0.435, 11.78], [9.46, 7.758, 5.927], [9.315, 8.397, 11.504], [7.792, 2.586, 6.553], [8.871, 6.288, 5.706], [6.873, 4.181, 12.75], [10.38, 3.468, 12.013], [8.831, 5.832, 11.747], [8.246, 1.367, 5.564], [6.385, 0.222, 11.676], [8.867, 2.793, 7.764], [2.747, 0.452, 13.183], [2.251, 5.004, 8.638], [7.91, 5.144, 8.088], [2.951, 0.485, 14.807], [3.472, 9.816, 8.119], [10.407, 9.484, 9.588], [1.959, 2.253, 17.63], [4.56, 0.196, 14.935], [1.494, 9.337, 22.858], [2.065, 9.772, 15.399], [0.404, 9.328, 18.921], [0.834, 3.948, 17.25], [5.729, 5.867, 19.119], [6.737, 5.839, 22.861], [4.572, 4.979, 14.303], [6.114, 3.808, 17.592], [1.809, 7.587, 21.041], [9.552, 9.342, 22.808], [9.548, 5.846, 22.816], [8.564, 0.627, 17.033], [3.349, 4.054, 17.097], [5.589, 0.589, 22.429], [4.339, 4.096, 20.848], [8.181, 5.842, 21.339], [3.193, 9.262, 19.207], [4.49, 7.459, 18.625], [4.339, 0.589, 20.843], [7.065, 4.091, 21.045], [7.208, 5.691, 17.527], [7.064, 0.59, 21.045], [3.136, 5.778, 19.099], [4.295, 5.849, 22.806], [8.447, 5.784, 19.177], [1.817, 5.582, 15.394], [5.593, 4.091, 22.433], [4.542, 0.383, 18.777], [7.063, 7.591, 21.047], [4.539, 4.241, 18.758], [1.812, 0.589, 21.041], [9.591, 0.591, 20.855], [9.551, 2.34, 22.81], [6.738, 9.341, 22.861], [1.81, 4.093, 21.035], [2.927, 9.338, 21.325], [4.296, 9.342, 22.798], [9.816, 0.654, 18.741], [1.832, 9.352, 17.429], [0.346, 0.589, 22.436], [9.59, 4.093, 20.856], [5.589, 7.59, 22.433], [2.609, 2.027, 15.422], [0.347, 4.09, 22.436], [5.659, 9.128, 18.523], [0.344, 7.588, 22.439], [0.72, 0.702, 17.248], [1.493, 5.836, 22.859], [8.399, 9.49, 19.176], [1.494, 2.343, 22.852], [6.116, 0.998, 17.693], [3.497, 2.365, 19.146], [7.421, 2.392, 16.896], [2.93, 5.841, 21.328], [8.179, 9.341, 21.337], [4.296, 2.342, 22.797], [9.879, 4.028, 18.741], [6.738, 2.34, 22.857], [2.242, 3.702, 13.305], [3.016, 7.616, 17.247], [8.181, 2.34, 21.335], [9.734, 7.626, 18.695], [2.928, 2.342, 21.323], [0.579, 2.323, 19.163], [8.468, 2.34, 19.1], [9.592, 7.588, 20.855], [0.385, 5.882, 18.886], [1.758, 5.949, 17.386], [7.267, 9.575, 17.38], [4.338, 7.589, 20.845], [6.752, 9.269, 15.411], [5.48, 6.729, 16.872], [10.081, 4.986, 14.696], [3.205, 0.502, 17.398], [3.026, 4.045, 15.075], [7.048, 8.18, 11.071], [5.755, 6.478, 14.85], [2.05, 7.686, 14.381], [7.516, 5.829, 15.499], [6.97, 2.477, 14.894], [8.815, 7.783, 14.732], [3.758, 5.294, 12.177], [8.635, 4.057, 17.108], [2.251, 8.174, 10.03], [8.178, 7.697, 17.361]]}, "structure_after_r2SCAN": {"cell_angstrom": [10.5, 10.5, 28.0], "elements": "O O O O Si Si O Si Si Si Si O O Si O O O O Si O O O Si O O O Si Si O Si Si Si Si O O O O Si O O O Si O Si O O O O Si O O O O O O Si Si O Si O O O O O Si O O O O Si O O Hf O O O O O O O O O O O O O O Hf O Hf O Hf O O Hf O O O O O Hf Hf O Hf O O O O O Hf O Hf Hf Hf O Hf O Hf O Hf O O O O O O Hf Hf Hf O Hf O O O Hf Hf Hf O O O O Hf Hf O O O Na O Sn Na Sn Na O O Na Na O Na O", "tags": "111001101011111101001001001001000101011101111011100000110100111010100101112111121122211222112212121121212222222112221212121211122212112121121112111111111111111", "positions_angstrom": [[1.944, 4.562, 11.002], [0.384, 6.762, 13.054], [0.627, 7.481, 16.849], [1.158, 9.436, 7.217], [10.282, 9.322, 8.023], [7.339, 5.555, 12.03], [0.605, 10.163, 11.952], [3.871, 9.848, 6.531], [1.462, 3.327, 11.91], [7.702, 5.45, 6.482], [4.104, 0.13, 9.459], [3.992, 6.947, 10.629], [0.617, 6.644, 10.336], [10.116, 6.944, 11.681], [6.06, 9.565, 12.75], [9.789, 1.167, 10.526], [6.388, 6.367, 6.283], [1.946, 1.965, 11.242], [8.786, 3.986, 8.875], [4.925, 8.612, 6.361], [10.305, 4.471, 9.155], [4.45, 1.598, 8.852], [5.206, 7.167, 7.044], [8.545, 2.02, 12.695], [5.641, 7.363, 8.609], [8.546, 9.056, 5.443], [5.53, 9.253, 14.267], [4.771, 2.083, 7.339], [7.656, 3.997, 5.748], [1.112, 5.187, 9.754], [1.164, 9.407, 5.605], [3.706, 4.853, 7.939], [9.131, 0.048, 5.846], [4.839, 4.887, 9.077], [3.899, 6.18, 7.004], [8.264, 3.338, 10.27], [9.299, 10.493, 7.475], [9.217, 2.443, 11.283], [6.118, 1.627, 12.253], [6.912, 6.727, 13.053], [9.624, 7.906, 7.562], [9.704, 10.014, 10.978], [4.643, 7.881, 14.219], [7.105, 2.56, 13.208], [5.467, 10.283, 10.302], [0.422, 7.996, 5.197], [2.889, 10.294, 10.492], [6.516, 5.913, 10.669], [5.179, 6.304, 9.827], [3.931, 3.467, 7.107], [6.352, 2.299, 7.207], [4.395, 0.877, 6.296], [0.125, 0.099, 5.139], [2.744, 9.601, 5.346], [7.937, 10.265, 11.124], [2.008, 0.427, 11.729], [9.46, 7.758, 5.927], [9.389, 8.394, 11.517], [7.792, 2.586, 6.553], [8.871, 6.288, 5.706], [7.031, 4.106, 12.679], [10.36, 3.438, 11.862], [8.889, 5.834, 11.602], [8.246, 1.367, 5.564], [6.428, 0.158, 11.604], [8.867, 2.793, 7.764], [2.851, 0.392, 13.084], [2.251, 5.004, 8.638], [7.91, 5.144, 8.088], [3.066, 0.354, 14.701], [3.472, 9.816, 8.119], [10.451, 9.442, 9.581], [2.086, 2.107, 17.486], [4.658, 0.006, 14.816], [1.628, 9.166, 22.689], [2.145, 9.669, 15.279], [0.518, 9.167, 18.776], [0.979, 3.81, 17.089], [5.854, 5.714, 18.97], [6.87, 5.668, 22.692], [4.604, 4.815, 14.01], [6.246, 3.61, 17.499], [1.942, 7.415, 20.873], [9.686, 9.171, 22.64], [9.682, 5.675, 22.647], [8.689, 0.446, 16.855], [3.497, 3.89, 16.926], [5.723, 0.418, 22.261], [4.473, 3.925, 20.679], [8.315, 5.671, 21.17], [3.317, 9.111, 19.048], [4.602, 7.297, 18.464], [4.472, 0.418, 20.674], [7.198, 3.92, 20.876], [7.308, 5.503, 17.373], [7.197, 0.419, 20.876], [3.254, 5.619, 18.928], [4.428, 5.678, 22.638], [8.577, 5.621, 19.014], [2.026, 5.506, 15.253], [5.727, 3.919, 22.264], [4.67, 0.219, 18.611], [7.197, 7.42, 20.879], [4.661, 4.087, 18.598], [1.946, 0.418, 20.872], [9.725, 0.419, 20.686], [9.684, 2.169, 22.641], [6.871, 9.17, 22.692], [1.943, 3.922, 20.867], [3.06, 9.167, 21.156], [4.43, 9.17, 22.629], [9.932, 0.492, 18.573], [1.95, 9.214, 17.31], [0.48, 0.417, 22.267], [9.724, 3.922, 20.687], [5.722, 7.419, 22.265], [2.764, 1.889, 15.303], [0.481, 3.918, 22.268], [5.766, 8.95, 18.328], [0.478, 7.416, 22.271], [0.845, 0.558, 17.11], [1.627, 5.664, 22.69], [8.512, 9.313, 18.997], [1.627, 2.171, 22.684], [6.253, 0.804, 17.542], [3.623, 2.206, 18.986], [7.556, 2.224, 16.788], [3.063, 5.669, 21.159], [8.313, 9.17, 21.168], [4.43, 2.17, 22.628], [10.013, 3.886, 18.573], [6.871, 2.169, 22.688], [1.932, 3.601, 13.39], [3.128, 7.491, 17.091], [8.315, 2.169, 21.167], [9.841, 7.461, 18.517], [3.062, 2.171, 21.154], [0.697, 2.175, 19.003], [8.583, 2.164, 18.928], [9.725, 7.416, 20.686], [0.508, 5.737, 18.724], [1.888, 5.816, 17.235], [7.382, 9.406, 17.212], [4.472, 7.418, 20.676], [6.801, 9.019, 15.269], [5.502, 6.471, 16.717], [10.504, 4.773, 14.222], [3.334, 0.351, 17.241], [3.144, 3.892, 14.927], [7.133, 8.122, 11.06], [5.776, 6.279, 14.704], [1.897, 7.652, 14.467], [7.512, 5.587, 15.366], [7.028, 2.363, 14.807], [8.739, 7.501, 14.618], [3.168, 5.963, 12.419], [8.756, 3.892, 16.966], [2.3, 8.187, 9.732], [8.282, 7.51, 17.176]]}, "run_times": ["melt and quench of 2 cells with the learned potential PET-MAD, 64 runs (159 atoms): 3,221 to 5,228 s each on 4 vCPUs (AMD EPYC, Intel Xeon).", "r²SCAN relaxation, 124 runs (159 atoms): 97 to 925 s each on 16 vCPUs (AMD EPYC, Intel Xeon).", "HSE06 single point, 4 runs (159 atoms): 355 to 766 s each on 16 vCPUs (AMD EPYC, Intel Xeon)."]}